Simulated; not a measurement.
{"formula": "Ag2CuGaS4", "space_group": "I-4", "property": "band gap", "method": {"name": "HSE06, without phonons or spin–orbit coupling", "program": "dft", "known_error": "In our tests HSE06 left no gap in two magnets that are measured to have one of about 1 eV or more."}, "notes": ["The calculation keeps the crystal's symmetry, so it could miss a gap that needs orbitals or charges to order, or atoms to pair."], "caution": "The crystal's structure or ground state is in some doubt; see the notes after the results.", "values": {"band_gap_eV": 0.0, "sizes_of_the_largest_moments_within_atomic_spheres_μB": {"Cu": 0.11}}, "structure": {"cell": {"a": 5.596, "c": 10.53}, "sites": [["Ag", "2a", 0, 0, 0], ["Ag", "2c", 0, 0.5, 0.25], ["Cu", "2b", 0, 0, 0.5], ["Ga", "2d", 0, 0.5, 0.75], ["S", "8g", 0.2158, 0.248, 0.624]], "relaxed_in": "r²SCAN", "starting_structure": "a calculated one from the Alexandria database"}, "ground_state": {"method": "r²SCAN", "program": "dft", "energy_above_hull_meV_per_atom": 71, "band_gap_eV": 0.0, "magnetic_order": "ferromagnetic", "kind_of_order_is_decided_in_this_method": false}, "notes_on_the_results": {"notes": ["Neither spin has a gap at the Fermi level in HSE06.", "The remaining notes are on the crystal's structure and ground state.", "The magnetic order is undecided, since the lowest states are too close to rank with confidence. DFT often gives a metal weak moments that the real one lacks, so this one's may not be real."]}, "run_times": {"this_property": ["HSE06 single point with band energies (8 atoms, 5×5×5 k-mesh, bands at 9 k-points, spin-polarised): 10 min on 16 vCPUs (AMD EPYC).", "PBEsol+U single point (8 atoms, 16 k-points, spin-polarised): 6 s on 4 vCPUs (AMD EPYC).", "HSE06 single point (8 atoms, 5×5×5 k-mesh, spin-polarised): 7.5 min on 16 vCPUs (AMD EPYC).", "Together these used 4.7 vCPU-hours."]}}